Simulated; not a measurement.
{"formula": "NaCeMoO4", "space_group": "Imma", "property": "relaxed structure and formation energy", "method": {"name": "r²SCAN+U (U = 1 eV on Ce and 2.7 eV on Mo)", "program": "our DFT code", "known_error": "On oxides and halides of Ce and uranium in our tests, it missed measured formation enthalpies by 0.04 eV per atom on average."}, "notes": ["The hull is built from a list of measured and predicted phases of these elements, in the same method. Most of those were relaxed by a learned potential and then loosely by DFT, which in a few left the potential's cell as it was.", "The energies of the metals with a U, and of O₂, F₂ and Cl₂, each have a shift that is fitted to measured formation enthalpies.", "A label such as O1 counts that element's sites, in the structure's order.", "The formation energy is relative to bcc Na, Ce's fitted energy, Mo's fitted energy and O₂'s fitted energy.", "Our list of phases has no other structure of this formula, so none was compared.", "In r²SCAN+U, our DFT code puts Mo₂O₃, of which our lists have no measured sample, 0.2 eV per Mo below a mixture of Mo and MoO₂, with the metal at its fitted energy. VASP, whose U acts on other orbitals, puts it 0.1 eV above. So the energy of a reaction in which trivalent Mo changes its valence is unsure by a few tenths of an eV per Mo, which can bear on the energy above the hull.", "The gap in r²SCAN+U may be too narrow, but a U on Mo or W can also open a gap in a crystal that is really a metal.", "r²SCAN+U can choose the wrong magnetic order, or give one to a crystal that really has none."], "caution": "Some of these results are doubtful; see the notes after them.", "values": {"formation_energy_eV_per_atom": -2.627, "energy_above_hull_meV_per_atom": 121, "band_gap_eV": 1.24, "gap_is_direct": false, "least_direct_gap_eV": 1.27, "density_g_per_cm3": 5.12, "volume_Å3_per_atom": 14.95, "magnetic_order": "antiferromagnetic", "kind_of_order_is_decided_in_this_method": true, "net_moment_μB_per_formula_unit": 0.0, "dimensions_of_bonding": 3, "is_polar": false, "nearest_neighbours_Å": {"Mo–O": 2.14, "Ce–O": 2.24, "Na–O": 2.25}, "neighbours": {"Na": "4 O (2 at 2.25 and 2 at 2.42 Å) [NaO₄ tetrahedron, angles 105 to 121°]", "Ce": "6 O (2 at 2.24 and 4 at 2.27 Å) [CeO₆ octahedron, angles 76 to 104°]", "Mo": "6 O (2 at 2.14 and 4 at 2.16 Å) [MoO₆ octahedron, angles 84 to 96°]", "O1": "2 Mo at 2.16 Å, 1 Ce at 2.24 Å and 1 Na at 2.42 Å", "O2": "1 Mo at 2.14 Å, 1 Na at 2.25 Å and 2 Ce at 2.27 Å"}, "shortest_distances_of_other_pairs_Å": {"Mo–Mo": 3.19, "Ce–Mo": 3.32, "Ce–Ce": 3.56, "Na–Ce": 3.85, "Na–Mo": 3.85, "Na–Na": 3.89}, "lowest_mixture_of_other_formulas": [{"formula": "NaMoO2", "space_group": "R-3m", "share_of_atoms": 0.571, "formation_energy_eV_per_atom": -1.982, "structure_is_from": "the Materials Project"}, {"formula": "CeO2", "space_group": "Fm-3m", "share_of_atoms": 0.429, "formation_energy_eV_per_atom": -3.768, "structure_is_from": "the Materials Project"}], "energy_above_that_mixture_meV_per_atom": 121}, "structure": {"cell": {"a": 6.386, "b": 7.114, "c": 9.216}, "sites": [["Na", "4e", 0, 0.25, 0.6298], ["Ce", "4a", 0, 0, 0], ["Mo", "4c", 0.25, 0.25, 0.25], ["O", "8h", 0, 0.046, 0.241], ["O", "8i", 0.2197, 0.25, 0.0183]], "relaxed_in": "r²SCAN+U (U = 1 eV on Ce and 2.7 eV on Mo)", "before_relaxation": {"source": "a calculated one from the Alexandria database", "space_group": "Imma", "cell": {"a": 6.617, "b": 7.136, "c": 9.229}, "sites": [["Na", "4e", 0, 0.25, 0.6256], ["Ce", "4a", 0, 0, 0], ["Mo", "4c", 0.25, 0.25, 0.25], ["O", "8h", 0, 0.0483, 0.2419], ["O", "8i", 0.2146, 0.25, 0.0151]]}}, "notes_on_the_results": {"notes": ["DFT reaches this structure both by itself and after a learned potential has taken the relaxation's first steps. No distortion of lower symmetry was looked for, except any that an order of spins or orbitals brings, so the crystal may be unstable against one.", "Through its 4 O, Na shares corners with 6 Ce and 6 Mo. Through its 6 O, Ce shares edges with 2 Ce and 4 Mo, and corners with 6 Na. Through its 6 O, Mo shares edges with 4 Ce and 2 Mo, and corners with 6 Na.", "Occupations of the f and d shells' natural orbitals, out of 1 for each spin, with U = 1 eV on Ce and 2.7 eV on Mo: Ce, 0.17, 0.11, 0.08, 0.05, 0.04, 0.02, 0.01 in both spins; Mo, majority 0.98, 0.95, 0.93, 0.31, 0.30 and minority 0.27, 0.26, 0.12 × 2, 0.11.", "The band gap is indirect, from the zone-boundary point k = (0, 0, 1) to the zone-boundary point k = (0.5, 0, 0.5). The least direct gap lies at the zone-boundary point k = (0, 0, 1). Here k is in the reciprocal axes of the conventional cell.", "A U works against bonds between atoms of Mo or W, and favours moments in their place. In our tests the U stretched the Mo–Mo pairs of four halides 0.6 to 0.7 Å beyond their measured lengths, which r²SCAN alone missed by 0.2 to 0.3. It stretched two other crystals' by 0.2, and left several as they were. In this crystal, atoms of Mo or W have moments, and their polyhedra share edges or faces. Not all such neighbours really bond. But if these do, their moments, their couplings and the gap may be false, and a form with shorter bonds may be more stable. An oxide may also seem much more stable than it is: of 36 with such moments, the U lowered the energy above the hull in 28, and by over 100 meV per atom in 11."]}, "run_times": {"relaxation_and_ground_state": ["The learned potential PET-MAD, first guess at the structure, which DFT may not use (14 atoms): 12 s on 4 vCPUs (Intel Xeon).", "Our DFT code, r²SCAN+U single point, 10 runs (14 atoms): from 20 s (72 k-points, spin-polarised, light settings) to 50 s (45 k-points, spin-polarised) on 4 vCPUs, summing to 5.4 min.", "Our DFT code, r²SCAN+U single point, 11 runs: from 21 s (14 atoms, 192 k-points, spin-polarised) to 57 s (28 atoms, 32 k-points, spin-polarised, light settings) on 16 vCPUs, summing to 6.7 min.", "Our DFT code, r²SCAN+U search for the lowest filling of the orbitals (14 atoms, 16 k-points, spin-polarised, light settings): 56 s on 4 vCPUs (AMD EPYC).", "Our DFT code, r²SCAN+U relaxation, 4 runs (14 atoms, spin-polarised): from 27 s (96 k-points, 2 steps) to 4.3 min (240 k-points, 12 steps) on 16 vCPUs (Intel Xeon), summing to 7.0 min.", "Our DFT code, r²SCAN+U single point with band energies, 3 runs (14 atoms, 192 k-points, spin-polarised): from 52 s (bands at 38 k-points) to 2.7 min (bands at 118 k-points) on 16 vCPUs (Intel Xeon), summing to 4.5 min.", "Together these used 5.3 vCPU-hours."]}}